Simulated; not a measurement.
{"formula": "GaSe", "space_group": "P6_3mc", "property": "point defect", "of": {"defect": "P on Se's site", "site": ["Se", "2b", "1/3", "2/3", 0.6116]}, "method": {"name": "r²SCAN+rVV10 supercell at one k-point, searched from several starting structures in PBEsol, corrected for its size, and set against HSE06's band edges", "program": "VASP 6.6.1, with our DFT code for the band edges and the permittivity, and pydefect 0.10.1 for the correction", "known_error": "Twenty-four acceptors' levels were 0.26 eV from measured ones on average, and mostly too deep; formation energies were 0.5 eV off for Schottky and Frenkel pairs, nearly all in halides, and a like calculation of neutral oxygen vacancies was 0.8 eV off."}, "notes": ["Only the nearest neighbours are listed, so longer bonds may be left out.", "The remaining notes are on the crystal's structure and ground state.", "The gap in r²SCAN+rVV10 is typically 20 to 30% too narrow, by our tests."], "caution": "Some of these results are doubtful; see the notes after them.", "values": {"host_band_gap_eV": 1.86, "stable_charges": [0, -1], "transition_levels": [{"charges": "0/-1", "above_valence_band_eV": 0.09, "below_conduction_band_eV": 1.77}], "formation_energy_with_fermi_level_at_valence_band_top_eV": {"0": 1.46, "-1": 1.55}, "formation_energy_with_fermi_level_in_mid_gap_eV": 0.62, "growth_for_these_energies": {"favours_the_defect": "most", "chemical_potentials_from_elements_at_0_K_eV": {"P": -0.44, "Se": -0.77}, "in_equilibrium_with": ["solid GaP from the Materials Project"]}, "unpaired_electrons": {"0": 1, "-1": 0}}, "structure": {"cell": {"a": 3.755, "c": 32.175}, "sites": [["Ga", "2a", 0, 0, 0], ["Ga", "2a", 0, 0, 0.0756], ["Ga", "2b", "1/3", "2/3", 0.2496], ["Ga", "2b", "1/3", "2/3", 0.3252], ["Se", "2a", 0, 0, 0.2137], ["Se", "2a", 0, 0, 0.3612], ["Se", "2b", "1/3", "2/3", 0.464], ["Se", "2b", "1/3", "2/3", 0.6116]], "relaxed_in": "r²SCAN+rVV10", "starting_structure": "a measured one from the Crystallography Open Database"}, "ground_state": {"method": "r²SCAN+rVV10", "program": "our DFT code", "energy_above_hull_meV_per_atom": 0, "magnetic_order": "none"}, "notes_on_the_results": {"notes": ["Charges from +1 to −1 were calculated, in a supercell of 144 atoms whose images lie 11.3 Å apart. There, at one mean-value k-point, away from Γ, VASP relaxed ten defect structures with PBEsol, and then, with r²SCAN+rVV10, the best at each charge that the defect held. A relaxation stops, often at its first step in the second functional, once it is predicted to gain under 4 meV more in the first or 8 meV in the second, and that gain is counted. One that runs out of steps may have up to 50 meV left. The size correction (after Kumagai and Oba) uses a static permittivity taken as 6.0 to 10.3 by axis. In our DFT code's perturbation theory with r²SCAN a polar vibration is too near zero in frequency to fix the permittivity, and that vibration is taken as real and very soft. Of three sites it is on the one that is lowest at a charge of −1, by 0.02 and 0.02 eV in PBEsol. Its other charges were started only there, and on another site its levels may differ. Of the four sites that Se has, only three were calculated.", "Aligned by the mean electrostatic potential, HSE06's valence-band top lies 0.19 eV below r²SCAN+rVV10's, and its conduction-band bottom 0.26 eV above r²SCAN+rVV10's, whose gap is 1.42 eV with the supercell's settings. Unless it is said below, a deep level stays put while those edges move, so its depth changes by that edge's shift.", "At a charge of 0 the hole has a wide orbital made of the band's own states, so that hole's energy is counted from the valence-band top, and moves with it from r²SCAN to HSE06.", "At a charge of −1, it has 3 Ga at 2.32 Å, where Se had 3 Ga at 2.46 Å. At a charge of 0, with one unpaired electron, it has 3 Ga at 2.31 Å, where Se had 3 Ga at 2.46 Å.", "With the Fermi level at the valence-band top, the formation energy is 1.48 eV at a charge of +1. By these runs that charge is never stable, and in a larger cell the defect may not keep it.", "With the Fermi level less than 0.31 eV below the conduction-band bottom its energy is below zero, so it would form until it had pushed the Fermi level back."]}, "run_times": {"this_property": ["Our DFT code, r²SCAN single point, 2 runs (16 atoms): 11 s (36 k-points) and 18 s (200 k-points) on 4 vCPUs (AMD EPYC).", "Our DFT code, r²SCAN single point with band energies, 2 runs (16 atoms, 36 k-points): 21 s (bands at 42 k-points) and 29 s (bands at 3 k-points) on 4 vCPUs.", "Our DFT code, HSE06 single point with band energies (16 atoms, 49 k-points, bands at 3 k-points): 3.7 min on 16 vCPUs (Intel Xeon).", "Our DFT code, r²SCAN single point with band energies (16 atoms, 64 k-points, bands at 4 k-points): 18 s on 4 vCPUs (Intel Xeon 6975P-C).", "Our DFT code, r²SCAN DFPT Γ-point phonons, permittivity and Born charges with their ground state (16 atoms, 64 k-points, 288-point k-mesh for the density and further k-points of its own for the field's response): 3.0 min on 16 vCPUs (AMD EPYC).", "pydefect, finite-size charge corrections, 10 runs: 3 to 5 s each on 4 vCPUs (AMD EPYC), summing to 41 s.", "Its runs, timed or not, include those on the perfect crystal, and any on an element, but not those behind its hull of competing phases."]}}